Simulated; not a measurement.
{"formula": "NiAl2O4", "space_group": "Imma", "property": "vacancy", "of": {"defect": "O vacancy", "site": ["O", "8i", 0.2213, 0.25, 0.0096], "charge": 0}, "method": {"name": "r²SCAN+U (U = 2.4 eV on Ni) supercell, relaxed in a fixed cell", "program": "dft"}, "notes": ["It is in an antiferromagnetic supercell of 112 atoms that repeats every 11.4 Å.", "With a U, the energy of elemental O has a shift that is fitted to measured formation enthalpies.", "In the compound the chemical potential of O is at most its element's, and wherever it is lower, the vacancy costs less by as much.", "Only the neutral defect was calculated, though in a crystal with a gap a charged one may cost less.", "An element's sites are numbered in the order in which the structure lists them.", "The remaining notes are on the crystal's structure and ground state.", "In our tests on oxides of divalent Mn or Ni, the gap in r²SCAN with a U was mostly too narrow, by up to 1.8 eV.", "r²SCAN+U can choose the wrong magnetic order, or give one to a crystal that really has none."], "caution": "The crystal's structure or ground state is in some doubt; see the notes after the results.", "values": {"formation_energy_with_its_atom_put_in_its_element_eV": 6.46, "element_as": "O₂'s fitted energy", "change_of_net_moment_muB": 0.0}, "structure": {"cell": {"a": 5.693, "b": 5.859, "c": 7.938}, "sites": [["Ni", "4e", 0, 0.25, 0.634], ["Al", "4a", 0, 0, 0], ["Al", "4c", 0.25, 0.25, 0.25], ["O", "8h", 0, 0.0357, 0.2382], ["O", "8i", 0.2213, 0.25, 0.0096]], "relaxed_in": "r²SCAN+U (U = 2.4 eV on Ni)", "starting_structure": "a calculated one from the Materials Project"}, "ground_state": {"method": "r²SCAN+U", "program": "dft", "energy_above_hull_meV_per_atom": 61, "magnetic_order": "antiferromagnetic"}, "notes_on_the_results": {"notes": ["Of the sites that DFT relaxed, the cheapest is O2.", "Relaxing moves the nearest atoms: 3 Al by 0.02 Å outwards on average; 1 Ni by 0.41 Å inwards.", "The crystal's gap in r²SCAN+U is 2.99 eV, and the vacancy leaves 2.0 electrons in it, about 1.3 eV above the valence band. Its empty levels lie down to about 0.1 eV under the conduction band.", "Taken as a simple anion's, the vacancy frees two electrons. A U can hold them on single atoms, so relaxations were started with them on chosen atoms, and with none chosen. In the lowest, no single atom with a U takes up much of them. Of the three starts, two ended in that state. The start with none chosen ended with them on no single atom with a U, 0.10 eV higher. Other placements may be lower.", "A learned potential (PET-OMat) gave DFT its first guesses, and found no other low minimum by pushing the atoms around this vacancy. Also relaxed: O1, 0.08 eV higher (its largest move is Ni's 0.32 Å and its highest filled level lies about 1.4 eV above the valence band).", "The remaining notes are on the crystal's structure and ground state.", "The crystal's relaxation began in space group Fd-3m with 14 atoms in the primitive cell, and didn't keep that symmetry.", "The crystal lies 61 meV per atom above another structure of this formula, one from OQMD in space group P4_122."]}, "run_times": {"this_property": ["The learned potential PET-OMat, relaxations of a supercell with a vacancy (111 atoms, 2 defect positions): 65 s on 16 vCPUs (Intel Xeon).", "r²SCAN+U relaxation in a fixed cell, 7 runs (8 k-points, spin-polarised): from 4.2 min (111 atoms, 7 steps) to 11 min (111 atoms, 13 steps) on 16 vCPUs (AMD EPYC), summing to 52 min.", "r²SCAN+U single point, 2 runs (28 atoms, spin-polarised): 13 s (64 k-points) and 16 s (32 k-points) on 4 vCPUs.", "r²SCAN+U single point, 3 runs (16 k-points, spin-polarised): from 1.9 min (111 atoms) to 5.0 min (112 atoms) on 16 vCPUs (AMD EPYC), summing to 9.1 min.", "Together these used 17 vCPU-hours.", "Its runs, timed or not, include those on the perfect crystal, but not any shared ones behind its element's energy."]}}